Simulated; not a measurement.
{"formula": "Ga3AlAs4", "space_group": "P-43m", "property": "band gap", "method": {"name": "HSE06, without phonons or spin–orbit coupling, but for the values that name the coupling", "program": "dft", "known_error": "In our tests on 150 semiconductors to which it gave 1 to 4 eV, HSE06 missed the measured gap by 0.3 eV on average, and was up to about 1 eV too narrow in ionic ones."}, "notes": ["The change that spin–orbit coupling makes to the gap is from HSE06 made self-consistent with it.", "In our tests on 16 gaps under 4 eV, HSE06 with the coupling was 0.2 eV narrower than measured on average, and it can be 1 eV narrower in an ionic crystal."], "values": {"band_gap_eV": 1.66, "gap_type": "direct", "valence_top_at": "Γ", "conduction_bottom_at": "Γ", "least_direct_gap_eV": 1.66, "band_gap_with_spin_orbit_eV": 1.55, "least_direct_gap_with_spin_orbit_eV": 1.55}, "measured": ["Measured on Ga0.75Al0.25As (alloy, F-43m): band gap 1.81 eV (film, 300 K, direct, reflectivity)."], "structure": {"cell": {"a": 5.671}, "sites": [["Ga", "3c", 0, 0.5, 0.5], ["Al", "1a", 0, 0, 0], ["As", "4e", 0.2498, 0.2498, 0.2498]], "relaxed_in": "r²SCAN", "starting_structure": "an ordered model of a disordered alloy, made by putting other elements into a structure from the Materials Project or the Crystallography Open Database and relaxing it with the learned potential PET-OMat"}, "ground_state": {"method": "r²SCAN", "program": "dft", "energy_above_hull_meV_per_atom": 3, "band_gap_eV": 1.3, "magnetic_order": "none"}, "run_times": {"this_property": ["HSE06 single point with band energies (8 atoms, 5×5×5 k-mesh, bands at 1 k-point): 21 s on 16 vCPUs (AMD EPYC).", "r²SCAN+SOC single point with band energies (8 atoms, 32 k-points, with a search for the band edges over many further k-points): 7 s on 16 vCPUs (AMD EPYC).", "HSE06+SOC single point (8 atoms, 5×5×5 k-mesh): 2.0 min on 16 vCPUs (AMD EPYC).", "Together these used 39 vCPU-minutes."]}}